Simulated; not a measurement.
{"formula": "V2O5", "space_group": "Pnma", "property": "Seebeck coefficient against doping and temperature", "of": {"carriers": "electrons"}, "method": {"name": "Boltzmann equation at a constant relaxation time, on r²SCAN's bands with spin–orbit coupling and without rVV10", "program": "The DFT code and BoltzTraP2 26.3.1", "known_error": "In our only tests with gaps over 1 eV in r²SCAN, on three oxides and TiCoSb, whose gaps reach 2.2 eV, it fell short of all 14 measured coefficients, typically by a third. Our checks add no k-points between the lines that a note describes, so a value can occasionally be off by several times what they show, above all where many bands cross near an edge, as in a supercell."}, "notes": ["Each mass is that of one parabolic band with as many electrons and the same conductivity or Seebeck coefficient.", "While one sign of carrier conducts, the coefficient depends on how the relaxation time changes with energy, and not on its length. The second set of values has scattering in proportion to the density of states, which in doped crystals missed measurements by more, nearly always falling short, and sometimes had the wrong sign.", "Doping only moves the Fermi level in the static crystal's bands, which is crude at 10²¹ per cm³. Phonon drag and polarons are left out, and whether the crystal can be so doped or so heated isn't calculated.", "The remaining notes are on the crystal's structure and ground state.", "In our tests on thirteen oxides of pentavalent V, the gap in r²SCAN was from 13% narrower than the measured one to 30% wider, and more often wider."], "caution": "Some of these results are doubtful; see the notes after them.", "values": {"net_doping_per_cm3": [1e+18, 1e+19, 1e+20, 1e+21], "seebeck_coefficient_microvolt_per_K": {"300 K": [-686, -488, -292, -115], "600 K": [-763, -565, -367, -174], "900 K": [-797, -599, -401, -203]}, "seebeck_coefficient_with_scattering_by_density_of_states_microvolt_per_K": {"300 K": [-635, -437, -242, -77], "600 K": [-720, -522, -325, -137], "900 K": [-763, -565, -367, -172]}, "seebeck_coefficient_by_axis_microvolt_per_K": {"a": {"300 K": [-671, -473, -277, null], "600 K": [-738, -540, -342, -147], "900 K": [-774, -575, -377, -179]}, "b": {"300 K": [-696, -497, -302, -126], "600 K": [-774, -575, -377, -184], "900 K": [-806, -607, -409, -211]}, "c": {"300 K": [-643, -445, -246, -63], "600 K": [-727, -529, -332, -148], "900 K": [-775, -576, -378, -186]}}, "conductivity_over_relaxation_time_1e18_per_ohm_m_s": {"300 K": [0.0077, 0.077, 0.76, 6.5], "600 K": [0.0058, 0.058, 0.58, 5.2], "900 K": [0.0046, 0.046, 0.45, 4.2]}, "conductivity_over_relaxation_time_by_axis_1e18_per_ohm_m_s": {"a": {"300 K": [0.0073, 0.073, 0.71, 5.4], "600 K": [0.0047, 0.047, 0.46, 3.8], "900 K": [0.0032, 0.032, 0.32, 2.8]}, "b": {"300 K": [0.015, 0.15, 1.5, 14], "600 K": [0.012, 0.12, 1.2, 12], "900 K": [0.01, 0.1, 1.0, 9.5]}, "c": {"300 K": [0.0008, 0.0079, 0.075, 0.42], "600 K": [0.00043, 0.0043, 0.041, 0.32], "900 K": [0.00029, 0.0029, 0.029, 0.25]}}, "fermi_level_above_the_conduction_band_bottom_eV": {"300 K": [-0.15, -0.08, -0.02, 0.06], "600 K": [-0.35, -0.23, -0.11, 0.03], "900 K": [-0.57, -0.4, -0.21, -0.02]}, "conductivity_mass_in_electron_masses": {"300 K": [3.6, 3.7, 3.7, 4.4], "600 K": [4.8, 4.8, 4.9, 5.4], "900 K": [6.2, 6.2, 6.2, 6.8]}, "seebeck_mass_in_electron_masses": {"300 K": [4.5, 4.5, 4.4, 4.3], "600 K": [4.0, 4.0, 4.0, 3.8], "900 K": [3.5, 3.5, 3.5, 3.3]}, "highest_power_factor_over_relaxation_time_1e10_W_per_m_K2_s": {"300 K": 9.5, "600 K": 16, "900 K": 17}, "doping_at_that_power_factor_per_cm3": {"300 K": 5e+20, "600 K": 9e+20, "900 K": 1e+21}, "seebeck_coefficient_at_that_power_factor_microvolt_per_K": {"300 K": -161, "600 K": -180, "900 K": -203}, "gap_of_these_bands_eV": 2.33}, "structure": {"cell": {"a": 9.897, "b": 3.555, "c": 9.849}, "sites": [["V", "4c", 0.0703, 0.25, 0.1064], ["V", "4c", 0.374, 0.25, 0.0168], ["O", "4c", 0.0711, 0.25, 0.5372], ["O", "4c", 0.2441, 0.25, 0.1437], ["O", "4c", 0.2882, 0.25, 0.8826], ["O", "4c", 0.4359, 0.25, 0.544], ["O", "4c", 0.4955, 0.25, 0.2523]], "relaxed_in": "r²SCAN+rVV10", "starting_structure": "a calculated one from the Materials Project"}, "ground_state": {"method": "r²SCAN+rVV10", "program": "dft", "energy_above_hull_meV_per_atom": 26, "magnetic_order": "none"}, "notes_on_the_results": {"notes": ["The bands have a gap of 2.33 eV, against a gap of 2.33 eV without spin–orbit coupling.", "Within 0.3 eV of their bottom, the conduction bands have minima at Γ (one valley), at the zone-boundary point k = (0, 0, 0.5) (one valley, 0.02 eV higher) and at the zone-boundary point k = (0.5, 0, 0.5) (one valley, 0.12 eV higher). Here k is in the reciprocal axes of the conventional cell. Valleys with a barrier of under 15 meV between them count as one. Where two bands cross, the interpolation can make the crossing look like a valley.", "The sums count the calculated bands' states within 1.2 eV of the band edges, with BoltzTraP2's limit on the Fermi function's argument (fd._FD_XMAX) set to 60. For the second set, our script finds the mean squared velocity at each energy in bins of 0.005 meV, on up to eight randomly shifted k-meshes.", "BoltzTraP2 interpolated the bands from 315 k-points that symmetry leaves distinct, and misses further points near the edges by about 1 meV. The crystal's lattice planes lie up to 9.9 Å apart, so each k-point near a band edge was put on a line of 12 across the zone, at right angles to those planes. As a check, the sums were repeated with lines of half as many, and with a Fourier series that is smoother from one line to the next, each time with other random shifts. That changes the given tables of Seebeck coefficients and conductivities by 5% or less, with a coefficient's size taken as at least 86 μV/K and at most 500. Any that it changes by over 5%, or doesn't give, is null, as is an axis's coefficient wherever its conductivity is. So is any mass or power factor that rests on one, or itself changes by over 10%, or whose best doping isn't settled.", "The values without an axis are for grains of all orientations side by side. It can conduct under 5% as well along c as it does at best, so the coefficient there is of little use.", "The highest power factor is sought among the dopings of 10¹⁷ to 10²¹ per cm³ that give the coefficient the carriers' own sign, and leave the Fermi level within 0.5 eV of the gap. At 900 K it is still rising at one of those limits.", "The remaining notes are on the crystal's structure and ground state.", "The crystal lies 26 meV per atom above another structure of this formula, one from our own calculations in space group P4/n."]}, "run_times": {"this_property": ["r²SCAN single point (28 atoms, 32 k-points): 16 s on 4 vCPUs (AMD EPYC).", "r²SCAN single point (28 atoms, 108 k-points): 9 s on 16 vCPUs (AMD EPYC).", "r²SCAN single point with band energies, 3 runs (28 atoms, 32 k-points): from 8 s (bands at 30 k-points) to 13 s (bands at 67 k-points) on 16 vCPUs (AMD EPYC), summing to 29 s.", "r²SCAN+SOC single point with band energies, 4 runs (28 atoms, 32 k-points): from 25 s (bands at 28 k-points) to 3.5 min (bands at 108 k-points) on 16 vCPUs, summing to 6.8 min.", "BoltzTraP2, band interpolation and Boltzmann transport, 3 runs (28 atoms, 23 bands): from 18 s to 20 s (both of those: 315 irreducible k-points) on 4 vCPUs (AMD EPYC), summing to 58 s.", "BoltzTraP2, band interpolation and search for valleys (28 atoms, 23 bands, 104 irreducible k-points): 3 s on 4 vCPUs (AMD EPYC).", "Together these used 2.1 vCPU-hours."]}}